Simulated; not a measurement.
{"formula": "AmCl4", "space_group": "P-1", "property": "orbital make-up of the electronic states", "method": {"name": "r²SCAN+rVV10, with Löwdin's projections of the states", "program": "our DFT code", "known_error": "In our tests on 61 crystals, our DFT code and VASP agreed within 0.05 eV on a centre and 1 point on a share nine times in ten, but another choice of orbitals often changes a share by 10 to 60% of itself, and typically moves a centre by 0.1 eV, or by 0.3 for an early metal's d and 0.7 for a metal's p."}, "notes": ["Our DFT code projects the states on free atoms' orbitals, made orthogonal by Löwdin's method, and our own script averages over energy, so counts and shares are approximate.", "A shell's centre is the mean energy of the middle 80% of its filled states, over all its element's atoms, and its marks are the means around their 10% and 90% points. Its count includes its share of the bonds, so a formally empty shell has one too.", "Energies are from the valence-band top, and states are counted down to −12 eV, or −17 for Am 6d and Cl 3p. A shell may have gaps between its marks, so its centre is a mean and needn't be a level. Weight in a distant band can pull a mark far out, and the centre too.", "In reality the 5f states of Am are much changed by spin–orbit coupling and by correlation, which are left out, so their figures are only a rough guide.", "The shares of the highest filled and the lowest empty state are means over any states that are degenerate with them. Those within 0.3 eV can differ, since a flatter band nearby can outweigh that state.", "The rest of the states lies in shells that aren't named, such as most elements' outer s, or in no orbital, as between the atoms. Most metals' empty p shells aren't projected on, so their neighbours' counts and shares take in part of that weight.", "The d shell of Am is wide enough to take in part of the neighbours' states, so its weight in the filled states can be too high.", "The remaining notes are on the crystal's structure and ground state.", "Nearly all the compounds of Am from which the hull is built are copies of like elements' compounds, so a missing competing phase is likelier than usual.", "A partly filled 5f shell has several states in r²SCAN, and a calculation can end in one that is up to 0.1 eV per atom above the lowest, with another gap and another ranking of the magnetic orders. In our tests against measurement, r²SCAN bound trivalent americium too weakly, by about 0.8 eV for each Am atom, and tetravalent by 0.4. So it can make americium divalent where it really isn't.", "r²SCAN puts the filled 5f levels of americium too high and the empty ones too low, so the real gap may be much wider than r²SCAN's, as it was by 1.5 to 2 eV in our tests of three dioxides.", "The ground state's two gaps alone don't show whether spin–orbit coupling has inverted the bands.", "With spin–orbit coupling a gap in r²SCAN+rVV10 is usually too narrow, unless the bands are inverted, so it needn't be nearer the real one than the gap without.", "r²SCAN+rVV10 can choose the wrong magnetic order, or give one to a crystal that really has none."], "caution": "The crystal's structure or ground state is in some doubt; see the notes after the results.", "structure": {"cell": {"a": 7.013, "b": 6.823, "c": 7.083, "alpha": 67.23, "beta": 67.15, "gamma": 70.04}, "sites": [["Am", "2i", 0.181, 0.0108, 0.1774], ["Cl", "2i", 0.0551, 0.711, 0.5674], ["Cl", "2i", 0.1249, 0.737, 0.0201], ["Cl", "2i", 0.3538, 0.0956, 0.4786], ["Cl", "2i", 0.4275, 0.2701, 0.8488]], "relaxed_in": "r²SCAN+rVV10", "starting_structure": "a guess, made by putting other elements into another crystal's structure, with its cell estimated from like compounds, by learned potentials and a fit to DFT's volumes"}, "values": {"filled_shells": {"Am 6d": {"electrons_per_atom": 1.7, "centre_eV": null, "lower_mark_eV": null, "upper_mark_eV": -2.3}, "Am 5f": {"electrons_per_atom": 6.2, "centre_eV": -0.84, "lower_mark_eV": -2.3, "upper_mark_eV": -0.3}, "Cl 3p": {"electrons_per_atom": 5.2, "centre_eV": -2.84, "lower_mark_eV": -4.8, "upper_mark_eV": -1.7}}, "shares_within_0.3_eV_of_the_valence_band_top_percent": {"Am 5f": 80, "Cl 3p": 19, "Am 6d": 1, "the rest": 1}, "shares_within_0.3_eV_of_the_conduction_band_bottom_percent": {"Am 5f": 85, "Cl 3p": 12, "Am 6d": 1, "the rest": 1}, "shares_of_the_highest_filled_state_percent": {"Am 5f": 72, "Cl 3p": 27, "the rest": 1}, "shares_of_the_lowest_empty_state_percent": {"Am 5f": 87, "Cl 3p": 10, "Am 6d": 1, "the rest": 1}, "other_spins_edge_below_the_valence_band_top_eV": 1.51, "other_spins_edge_above_the_conduction_band_bottom_eV": 1.21, "top_and_bottom_have_opposite_spins": false}, "ground_state": {"method": "r²SCAN+rVV10", "program": "our DFT code", "energy_above_hull_meV_per_atom": 60, "magnetic_order": "ferromagnetic", "kind_of_order_is_decided_in_this_method": false}, "notes_on_the_results": {"notes": ["Part of Am 6d lies far down, among the s bands, which pull its lower mark down to −14.8 eV, and can pull its centre too, which comes out at −5.71 eV, so neither is given as a value.", "The remaining notes are on the crystal's structure and ground state.", "The ground state's moments on americium are the spins alone, without the orbital moments that spin–orbit coupling brings. The real moments on americium, and their order, may be quite different, or they may vanish.", "The magnetic order is undecided, since the lowest states are too close to rank with confidence.", "The gap depends on the order: in r²SCAN+rVV10 and on the same k-points, another state, with opposed spins and no net moment, has a gap that is 0.08 eV wider."]}, "run_times": {"this_property": ["Our DFT code, r²SCAN+rVV10 single point with density of states (10 atoms, 5×5×5 k-mesh, 9×9×9 k-mesh for the density of states, spin-polarised): 2.8 min on 16 vCPUs (Intel Xeon)."]}}